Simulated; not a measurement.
{"material": "amorphous Sb₁₇Ge₁₅Te₆₈", "family": "infrared chalcogenide glasses", "design": {"base": "Te", "second": "Ge", "second_percent": 15, "third": "Sb", "third_percent": 17, "fourth": null, "fourth_percent": 0}, "nominal_atomic_percent": {"Ge": 15.0, "Sb": 17.0, "Te": 68.0}, "method": "One cell of this glass, which learned potentials quenched from the melt and DFT then relaxed. One cell's values scatter about the glass's. The melts were cooled under a load, which was chosen to bring six trial glasses near their measured densities. So fast a quench leaves more disorder than a real glass has, and the composition may really crystallise or unmix. VASP then calculated the cells in r²SCAN+rVV10 at one k-point, without spin. A cell counts as relaxed if no force is over 0.15 eV/Å. A learned potential proposes how the ions follow a strain or a field, and directions in which it slides are pinned. That can leave one cell's modulus a fifth too high. The moduli are Voigt's averages, an upper bound. Neighbours are counted within 0.4 Å of the sum of their covalent radii but not across four-membered rings, and their means are over the atoms. The mean bond length averages each kind of bond's median. The formation energy is from the elements' crystals and molecules, whose runs had their own cutoff and k-meshes, with no correction. The electrons' responses are plain r²SCAN's. The spectrum is of independent electrons on a finer mesh, with the empty bands raised by HSE06's shift. Tauc's line is fitted where α is 100,000 to 400,000 per cm. The index is at 1550 nm, from that spectrum alone. The index leaves out the defects' absorption, below the Tauc gap or under 0.25 eV in r²SCAN. A nearly gapless cell's index can be a fifth from the others'.", "check_against_measurements": {"summary": "Against measurements on chalcogenide films and glasses, this method's mean error, and its root-mean-square error in a change, were: density 3% low and 4% (32 cases, and 1 with no value); Young's modulus 14% low and 20% (32 cases); index 7% high and 11% (18 cases); dielectric constant κ 4% high and 24% (8 cases, and 2 with no value); Tauc gap 22% low and 29% (27 cases). Over amorphous materials of all sorts, they were 1% high and 2% for 50 bond lengths, and 1% high and 13% for 53 coordination numbers. Between like materials the Tauc gap did no better than predicting no change. There were too few cases to judge dielectric constant κ. No formation energy or thermal conductivity was compared.", "properties": {"density": {"bar": "met", "least_change_taken_as_resolved": "10%"}, "Young's modulus": {"bar": "missed, with an error in a change of 20%, against a bar of 13% and 44% for predicting no change", "least_change_taken_as_resolved": "22%"}, "refractive index": {"bar": "missed, with an error in a change of 11%, against a bar of 3.5% and 22% for predicting no change", "least_change_taken_as_resolved": "13%"}, "mean bond length": {"bar": "missed, with an error in a change of 2.7% among films, against a bar of 2% and 22% for predicting no change", "least_change_taken_as_resolved": "4%"}, "mean coordination number": {"bar": "missed, with an error in a change of 13% (15% among films), against a bar of 10% and 69% for predicting no change", "least_change_taken_as_resolved": "17%"}}, "failed": {"Tauc gap, between like materials": "an error in a change of 29%, against a bar of 9% and 24% for predicting no change"}}, "atoms_in_the_cell": {"Ge": 15, "Sb": 18, "Te": 70}, "density_g_per_cm3": 5.598, "youngs_modulus_gpa": 18.089, "mean_coordination": 2.602, "mean_bond_length_angstrom": 2.777, "formation_energy_ev_per_atom": 0.036, "refractive_index": 4.645, "tauc_gap_ev": 0.692, "bulk_modulus_gpa": 17.754, "shear_modulus_gpa": 6.799, "hse06_gap_between_levels_at_gamma_ev": 0.748, "failures": ["It gave no response to a field. The electrons didn't reach self-consistency."], "structure_from_the_learned_potential": {"cubic_cell_side_angstrom": 15.212, "positions_angstrom": {"Ge": [[1.634, 2.063, 12.14], [12.979, 5.882, 14.404], [3.763, 7.026, 13.739], [6.804, 7.089, 0.77], [0.375, 8.315, 15.156], [5.704, 1.9, 13.182], [11.863, 2.891, 6.135], [5.103, 4.148, 2.894], [7.381, 5.29, 9.363], [13.819, 4.061, 11.058], [2.3, 5.336, 11.129], [10.446, 7.39, 8.616], [5.251, 7.311, 11.791], [7.975, 3.778, 6.196], [3.397, 14.12, 12.322]], "Sb": [[0.459, 2.9, 7.938], [15.087, 14.777, 0.434], [15.01, 12.293, 10.215], [14.036, 8.275, 10.475], [8.592, 2.089, 1.885], [8.605, 11.528, 5.525], [0.187, 1.468, 4.15], [2.413, 9.687, 4.758], [10.116, 10.817, 14.102], [7.916, 10.132, 10.192], [11.476, 10.878, 8.295], [2.224, 5.505, 4.719], [9.087, 1.616, 9.557], [3.643, 1.607, 5.227], [4.435, 13.032, 5.564], [10.318, 8.343, 1.607], [13.332, 14.812, 7.43], [9.386, 0.001, 13.723]], "Te": [[10.594, 5.615, 0.739], [4.995, 6.317, 4.257], [8.875, 8.158, 6.714], [8.756, 7.486, 14.295], [7.993, 14.195, 9.196], [9.49, 1.581, 6.382], [0.255, 5.724, 9.428], [14.718, 4.017, 5.48], [6.342, 2.292, 4.319], [3.273, 3.898, 6.869], [6.07, 12.438, 14.69], [8.857, 12.237, 11.977], [5.924, 11.255, 7.154], [0.925, 9.863, 9.365], [0.92, 0.121, 7.016], [1.282, 13.888, 2.76], [13.468, 11.98, 6.653], [2.968, 11.65, 13.091], [3.193, 4.614, 14.536], [15.11, 0.456, 11.049], [15.117, 10.08, 3.397], [14.019, 7.284, 3.115], [9.89, 4.832, 8.768], [6.954, 5.371, 11.916], [12.525, 10.948, 10.926], [10.922, 1.636, 0.263], [5.857, 14.763, 11.855], [11.905, 5.645, 11.939], [0.475, 4.11, 13.3], [12.882, 7.864, 7.88], [6.178, 9.663, 12.324], [3.787, 7.18, 9.691], [10.874, 5.263, 5.01], [2.779, 3.064, 2.449], [7.983, 7.511, 3.044], [13.115, 8.602, 14.417], [3.335, 2.895, 10.417], [6.478, 7.457, 8.175], [1.94, 11.916, 6.435], [1.309, 10.503, 1.036], [4.641, 8.483, 0.519], [1.691, 7.679, 6.557], [8.308, 11.465, 0.941], [14.602, 2.157, 1.446], [3.898, 14.846, 2.149], [12.785, 2.697, 8.755], [11.943, 13.054, 14.235], [4.803, 15.191, 7.325], [2.708, 0.731, 14.113], [9.888, 8.302, 10.979], [11.272, 15.182, 11.427], [0.897, 6.274, 1.508], [10.663, 11.215, 3.428], [10.297, 13.503, 7.733], [6.556, 2.947, 8.474], [4.869, 12.22, 1.942], [1.628, 8.214, 12.884], [6.339, 4.511, 0.569], [6.494, 9.715, 4.714], [13.002, 13.15, 1.586], [6.703, 0.657, 0.343], [2.31, 14.309, 9.977], [9.586, 14.798, 2.715], [11.342, 8.688, 4.466], [0.223, 12.037, 13.019], [12.462, 4.668, 2.832], [12.742, 0.49, 4.749], [13.013, 1.658, 12.803], [7.629, 14.003, 4.592], [8.35, 2.328, 12.389]]}}, "structure_relaxed_by_dft": {"cubic_cell_side_angstrom": 15.358, "positions_angstrom": {"Ge": [[1.391, 1.935, 12.249], [13.273, 6.102, 14.367], [3.897, 7.303, 13.857], [6.773, 7.258, 0.776], [0.4, 8.518, 0.046], [5.642, 1.868, 13.045], [11.694, 2.586, 6.107], [4.911, 4.299, 2.914], [7.449, 5.376, 9.485], [13.819, 4.027, 11.173], [2.291, 5.316, 11.425], [10.524, 7.465, 8.808], [5.291, 7.499, 11.819], [7.896, 3.88, 6.377], [3.499, 14.136, 12.466]], "Sb": [[0.604, 3.007, 8.054], [15.338, 14.762, 0.644], [15.256, 12.333, 10.267], [14.104, 8.427, 10.608], [8.599, 2.155, 1.774], [8.899, 11.719, 5.521], [0.046, 1.608, 4.201], [2.537, 9.797, 4.898], [10.432, 10.849, 14.4], [8.233, 10.241, 10.39], [11.646, 11.139, 8.327], [2.109, 5.58, 4.705], [9.184, 1.553, 9.699], [3.72, 1.585, 5.2], [4.641, 13.176, 5.597], [10.236, 8.311, 1.575], [13.561, 15.044, 7.687], [9.26, 0.044, 13.74]], "Te": [[11.108, 5.634, 0.739], [4.904, 6.501, 4.229], [8.913, 8.348, 6.956], [8.717, 7.656, 14.471], [8.132, 14.253, 9.312], [9.283, 1.54, 6.359], [0.187, 5.853, 9.785], [14.814, 4.13, 5.494], [6.318, 2.507, 4.288], [3.266, 3.939, 6.835], [6.565, 12.306, 15.022], [9.002, 12.204, 12.36], [6.232, 11.458, 7.161], [0.993, 9.806, 9.572], [0.956, 0.25, 7.159], [1.484, 14.072, 2.984], [13.879, 12.19, 6.97], [2.959, 11.684, 13.256], [3.614, 4.762, 14.422], [15.082, 0.247, 11.17], [0.079, 10.52, 3.504], [14.084, 7.821, 3.284], [9.949, 4.877, 8.916], [7.057, 5.6, 12.036], [12.642, 11.209, 10.989], [10.904, 1.591, 0.157], [6.012, 14.724, 12.015], [11.891, 5.574, 12.156], [0.019, 3.799, 13.471], [12.958, 7.993, 8.009], [6.169, 9.884, 12.228], [3.742, 6.995, 9.813], [10.812, 4.363, 4.343], [2.631, 3.169, 2.406], [7.988, 7.344, 3.08], [13.323, 8.811, 14.521], [2.986, 2.843, 10.4], [6.52, 7.529, 8.305], [2.296, 11.929, 6.741], [1.427, 10.723, 1.051], [4.569, 8.618, 0.625], [1.563, 7.772, 6.555], [8.748, 11.42, 1.28], [14.503, 2.004, 1.527], [4.002, 15.074, 2.144], [12.902, 2.862, 8.554], [12.087, 13.204, 14.346], [4.952, 0.053, 7.28], [2.743, 0.705, 14.137], [10.156, 8.359, 11.233], [11.186, 15.236, 11.383], [0.827, 6.516, 1.687], [11.171, 11.25, 3.613], [10.404, 13.742, 7.75], [6.545, 3.032, 8.645], [4.819, 12.376, 1.767], [1.584, 8.205, 13.11], [6.071, 4.64, 0.466], [6.688, 9.804, 4.876], [13.181, 13.1, 1.547], [6.664, 0.792, 0.141], [2.39, 14.395, 10.164], [9.706, 15.06, 2.484], [11.352, 8.657, 4.551], [0.262, 12.135, 13.128], [13.032, 5.038, 2.796], [12.8, 0.37, 4.949], [12.969, 1.585, 12.682], [7.783, 13.994, 4.34], [8.347, 2.405, 12.406]]}}, "run_times": ["melt and quench on a learned NEP in LAMMPS, and an anneal on PET-MAD-S 1.6, 6 runs (97 to 103 atoms): 1,008 to 1,525 s each on 4 vCPUs (AMD EPYC).", "r²SCAN+rVV10 relaxation in VASP, 5 runs (97 to 103 atoms): 887 to 2,025 s each on 16 vCPUs (AMD EPYC, Intel Xeon).", "r²SCAN response to a field in VASP (97 atoms): 4,030 s on 16 vCPUs (AMD EPYC).", "r²SCAN+rVV10 force constants in VASP (97 atoms): 568 s on 16 vCPUs (AMD EPYC).", "r²SCAN+rVV10 elastic constants in VASP, 5 runs (97 to 103 atoms): 1,242 to 1,749 s each on 16 vCPUs (AMD EPYC).", "HSE06 levels in VASP, 3 runs (97 to 103 atoms): 169 to 275 s each on 16 vCPUs (AMD EPYC).", "r²SCAN optical spectrum in VASP, 3 runs (97 to 103 atoms): 714 to 906 s each on 16 vCPUs (AMD EPYC).", "r²SCAN response to a field in VASP, with no result, 2 runs: 132 to 10,755 s each on 16 vCPUs (AMD EPYC)."]}